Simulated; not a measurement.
{"formula": "Ta6O13(TeO3)2", "space_group": "P6_3/m", "property": "point defect", "of": {"defect": "Te vacancy"}, "method": {"name": "r²SCAN+rVV10 supercell at one k-point, searched from several starting structures in PBEsol, corrected for its size, and set against HSE06's band edges", "program": "VASP 6.6.1, with our DFT code for the band edges and the permittivity, and pydefect 0.10.1 for the correction"}, "notes": ["Charges from +2 to −4 were calculated, in a supercell of 162 atoms whose images lie 10.8 Å apart. There, at one mean-value k-point, away from Γ, VASP relaxed 36 defect structures with PBEsol, and then, with r²SCAN+rVV10, the best at each charge that the defect held. A relaxation stops, often at its first step in the second functional, once it is predicted to gain under 4 meV more in the first or 8 meV in the second, and that gain is counted. One that runs out of steps may have up to 50 meV left. The size correction (after Kumagai and Oba) uses a static permittivity of 25 to 31 by axis.", "At a charge of −2 or above, the vacancy's holes can bond the anions around it in many ways. So further starting structures brought those anions together, or moved one towards the empty site. The most promising new structures, if any, were also relaxed in r²SCAN+rVV10, and count where it finds them clearly lower. A still lower one isn't ruled out.", "In such a compound of Ta, HSE06's gap may be too wide as well as too narrow, and the levels' depths err with it. The edges' error also passes into the formation energies of charged states, and of those with a shallow or localised carrier.", "The remaining notes are on the crystal's structure and ground state.", "In a wide-gap oxide of Ti, V, Nb, Ta, Mo or W, the gap in r²SCAN+rVV10 is typically 0 to 15% below the measured edge of absorption, by our tests."], "structure": {"cell": {"a": 6.228, "c": 20.575}, "sites": [["Ta", "12i", 0.0015, 0.3615, 0.1588], ["Te", "4f", "1/3", "2/3", 0.5123], ["O", "4f", "1/3", "2/3", 0.1384], ["O", "4f", "1/3", "2/3", 0.6672], ["O", "6h", 0.036, 0.415, 0.25], ["O", "12i", 0.0007, 0.7536, 0.1567], ["O", "12i", 0.057, 0.6324, 0.561]], "relaxed_in": "r²SCAN+rVV10", "starting_structure": "a guess, made by putting other elements into another crystal's structure, and relaxing or resizing it with learned potentials"}, "values": {"host_band_gap_eV": 4.33, "stable_charges": [2, 0, -2, -4], "transition_levels": [{"charges": "+2/0", "above_valence_band_eV": 1.64, "below_conduction_band_eV": 2.7}, {"charges": "0/-2", "above_valence_band_eV": 1.73, "below_conduction_band_eV": 2.6}, {"charges": "-2/-4", "above_valence_band_eV": 2.09, "below_conduction_band_eV": 2.25}], "formation_energy_with_fermi_level_at_valence_band_top_eV": {"+2": 0.28, "+1": 2.27, "0": 3.55, "-1": 5.45, "-2": 7.02, "-3": 9.37, "-4": 11.19}, "formation_energy_with_fermi_level_in_mid_gap_eV": 2.52, "growth_for_these_energies": {"favours_the_defect": "most", "chemical_potentials_from_elements_at_0_K_eV": {"Te": -1.28}, "in_equilibrium_with": ["O₂ gas at 1000 K and 1 bar", "solid Ta₂O₅ (structure by analogy)"]}, "opposite_growth": {"chemical_potentials_from_elements_at_0_K_eV": {"Te": 0.0}, "in_equilibrium_with": ["elemental Te"], "adds_to_formation_energy_eV": 1.28}, "capture_of_a_carrier": {"charge_before": 2, "captures": "electron", "zero_phonon_line_eV": 2.34, "relaxation_energy_eV": 1.55, "mean_phonon_energy_meV": 49, "huang_rhys_factor": 31.7, "classical_barrier_to_nonradiative_capture_eV": 0.1, "emission_peak_if_radiative_eV": 0.79, "emission_width_at_300_K_eV": 0.75}}, "ground_state": {"method": "r²SCAN+rVV10", "program": "our DFT code", "energy_above_hull_meV_per_atom": 0, "magnetic_order": "none"}, "notes_on_the_results": {"notes": ["Aligned by the mean electrostatic potential, HSE06's valence-band top lies 0.56 eV below r²SCAN+rVV10's, and its conduction-band bottom 0.33 eV above r²SCAN+rVV10's, whose gap is 3.44 eV with the supercell's settings. These values leave out spin–orbit coupling, which narrows the ground state's gap by 0.05 eV. Unless it is said below, a deep level stays put while those edges move, so its depth changes by that edge's shift.", "The level (+2/0) takes more than one electron at once (negative U), and there the charge +1 lies 0.36 eV higher. The level (0/−2) takes more than one electron at once (negative U), and there the charge −1 lies 0.17 eV higher. The level (−2/−4) takes more than one electron at once (negative U), and there the charge −3 lies 0.26 eV higher.", "At a charge of −4, its 3 nearest O (at first 1.91 Å away) move about 0.3 Å outwards. At a charge of −2, its 3 nearest O (at first 1.91 Å away) move by 0.3 to 0.6 Å outwards. At a charge of 0, its 3 nearest O (at first 1.91 Å away) move by 0.4 to 0.6 Å outwards. At a charge of +2, its 3 nearest O (at first 1.91 Å away) move by 0.5 to 0.7 Å outwards.", "At a charge of +2 the defect can capture an electron from the conduction-band bottom, which frees 2.34 eV. The atoms then move, by 6.8 amu^½ Å in mass-weighted distance, and give 1.55 eV to phonons, so the emission peaks at 0.79 eV. Of that relaxation, 0.14 eV is the correction for the cell's size, mostly for the ions' polarisation beyond it. The motion and its forces are only those within the cell. By the forces that set off that motion, the phonons' mean energy is 49 meV, and so the Huang–Rhys factor is 32. That makes the band 0.65 eV wide at half its height in the cold, and 0.75 eV at 300 K. The two states' parabolas cross 0.10 eV up, which is the classical barrier to capture without light. Any error in HSE06's gap passes into these energies. This capture is at the level (+2/+1), 2.00 eV above the valence-band top and 2.34 eV below the conduction-band bottom. That isn't among the levels above, since the state at a charge of +1 misses being stable by 0.36 eV where it comes nearest. In that state, with one unpaired electron and 77% of the atoms' spin on one Te and four O, its 3 nearest O (at first 1.91 Å away) move about 0.5 Å outwards. Stiff modes rule the phonons' mean energy, so the Huang–Rhys factor is a lower bound. In our tests in GaN, this method's emission peaks were 0.15 to 0.9 eV too low.", "O₂ is taken as no richer than at 1000 K and 1 bar, and all else is at 0 K. With the Fermi level less than 1.54 eV below the conduction-band bottom its energy is below zero, so it would form until it had pushed the Fermi level back."], "on_the_method": {"known_error": "This sort of defect wasn't checked systematically, but donors' levels deeper than 0.1 eV were 0.4 eV from measured ones on average, and anion vacancies' 0.6 eV; formation energies were 0.5 eV off for Schottky and Frenkel pairs, nearly all in halides, and a like calculation of neutral oxygen vacancies was 0.8 eV off."}}, "run_times": {"this_property": ["Our DFT code, r²SCAN single point, 2 runs (54 atoms): 13 s (32 k-points) and 17 s (72 k-points) on 16 vCPUs.", "Our DFT code, r²SCAN single point with band energies, 4 runs (54 atoms): from 15 s (50 k-points, bands at 4 k-points) to 25 s (32 k-points, bands at 25 k-points) on 16 vCPUs (AMD EPYC), summing to 86 s.", "Our DFT code, HSE06 single point with band energies (54 atoms, 9 k-points, bands at 3 k-points): 2.7 min on 32 vCPUs (AMD EPYC).", "Our DFT code, r²SCAN DFPT Γ-point phonons, permittivity and Born charges with their ground state (54 atoms, 32 k-points, further k-points of its own for the field's response): 5.2 min on 16 vCPUs (AMD EPYC).", "pydefect, finite-size charge corrections, 50 runs: 2 to 10 s each on 4 vCPUs, summing to 2.5 min.", "Its runs, timed or not, include those on the perfect crystal, and any on an element, but not those behind its hull of competing phases."]}}